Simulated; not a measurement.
{"formula": "Ca2CuAg", "space_group": "Amm2", "property": "relaxed structure and formation energy", "method": {"name": "r²SCAN", "program": "dft", "known_error": "On alloys and other crystals with few anions or none in our tests, it missed measured formation enthalpies by 0.05 eV per atom and volumes by 1.5% on average. Its competing phases and elements may have used any of our builds. Put on one zero, their energies agreed within 0.13 meV per atom in nine of ten, but about one magnetic run in fifty ended in another state."}, "notes": ["A learned potential took the relaxation's first steps, and DFT finished it. No distortion of lower symmetry was looked for, except any that an order of spins or orbitals brings, so the crystal may be unstable against one.", "The hull is built from a list of measured and predicted phases of these elements, in the same method. Most of those were relaxed by a learned potential and then loosely by DFT, which in a few left the potential's cell as it was.", "In our tests the cohesive energies of 22 transition metals missed by 0.4 eV per atom on average, and a compound carries its elements' errors in proportion.", "The states at the Fermi level are averaged over about 0.1 eV.", "A label such as Ca1 counts that element's sites, in the structure's order.", "The formation energy is relative to fcc Ca, fcc Cu and fcc Ag.", "The relaxed crystal is itself among the listed phases, one from the Materials Project."], "structure": {"cell": {"a": 4.427, "b": 4.153, "c": 10.998}, "sites": [["Ca", "2a", 0, 0, 0], ["Ca", "2b", 0.5, 0, 0.2842], ["Cu", "2a", 0, 0, 0.7085], ["Ag", "2b", 0.5, 0, 0.5769]], "relaxed_in": "r²SCAN", "before_relaxation": {"source": "a calculated one from the Materials Project", "space_group": "Amm2", "cell": {"a": 4.373, "b": 4.235, "c": 10.991}, "sites": [["Ca", "2a", 0, 0, 0], ["Ca", "2b", 0.5, 0, 0.2839], ["Cu", "2a", 0, 0, 0.7089], ["Ag", "2b", 0.5, 0, 0.5773]]}}, "values": {"formation_energy_eV_per_atom": -0.19, "energy_above_hull_meV_per_atom": 20, "cohesive_energy_eV_per_atom": 2.92, "band_gap_eV": 0.0, "states_at_fermi_level_per_eV_per_atom": 0.56, "unenhanced_sommerfeld_coefficient_mJ_per_K2_per_mol_of_atoms": 1.32, "density_g_per_cm3": 4.13, "volume_Å3_per_atom": 25.27, "magnetic_order": "none", "dimensions_of_bonding": 3, "is_polar": true, "nearest_neighbours_Å": {"Cu–Ag": 2.64, "Ca–Ag": 3.08, "Ca–Cu": 3.09}, "neighbours": {"Ca1": "3 Cu (2 at 3.09 and 1 at 3.21 Å), 4 Ag at 3.15 Å and 6 Ca (2 at 3.83 and 4 at 3.85 Å)", "Ca2": "3 Ag (2 at 3.08 and 1 at 3.22 Å), 4 Cu at 3.15 Å and 6 Ca (2 at 3.83 and 4 at 3.85 Å)", "Cu": "2 Ag at 2.64 Å (114° apart) and 7 Ca (2 at 3.09, 4 at 3.15 and 1 at 3.21 Å)", "Ag": "2 Cu at 2.64 Å (114° apart) and 7 Ca (2 at 3.08, 4 at 3.15 and 1 at 3.22 Å)"}, "lowest_mixture_of_other_formulas": [{"formula": "Ca5Ag3", "space_group": "I4/mcm", "share_of_atoms": 0.667, "formation_energy_eV_per_atom": -0.257, "structure_is_from": "the Materials Project"}, {"formula": "CaCu5", "space_group": "P6/mmm", "share_of_atoms": 0.25, "formation_energy_eV_per_atom": -0.115, "structure_is_from": "the Materials Project"}, {"formula": "CaCu", "space_group": "P2_1/m", "share_of_atoms": 0.083, "formation_energy_eV_per_atom": -0.108, "structure_is_from": "the Materials Project"}], "energy_above_that_mixture_meV_per_atom": 20}, "notes_on_the_results": {"notes": ["Learned potentials relaxed some other structures of this formula and put them higher, and DFT didn't calculate them. The nearest is in space group Fm-3m, and is estimated to lie about 65 meV per atom higher.", "No lower state came from starting with parallel spins."]}, "run_times": {"relaxation_and_ground_state": ["The learned potential PET-MAD, first guess at the structure, which DFT may not use (4 atoms): 9 s on 4 vCPUs (AMD EPYC).", "r²SCAN single point, 4 runs (4 atoms): from 8 s (320 k-points, light settings) to 12 s (320 k-points, spin-polarised, light settings) on 4 vCPUs (AMD EPYC), summing to 43 s.", "r²SCAN relaxation (4 atoms, 420 k-points, 5 steps): 18 s on 4 vCPUs (AMD EPYC).", "r²SCAN relaxation (4 atoms, 2,112 k-points, 5 steps): 24 s on 16 vCPUs (AMD EPYC).", "r²SCAN single point with band energies (4 atoms, 480 k-points, bands at 358 k-points): 19 s on 4 vCPUs (AMD EPYC).", "Together these used 12 vCPU-minutes."]}}